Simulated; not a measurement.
{"formula": "KNa3Ag2P2", "space_group": "Pm", "property": "relaxed structure and formation energy", "method": {"name": "r²SCAN", "program": "dft", "known_error": "On compounds other than oxides and halides in our tests, it missed measured formation enthalpies by 0.06 eV per atom and volumes by 1.6% on average. Its competing phases and elements may have used any of our builds. Put on one zero, their energies agreed within 0.13 meV per atom in nine of ten, but about one magnetic run in fifty ended in another state."}, "notes": ["A learned potential took the relaxation's first steps, and DFT finished it. No distortion of lower symmetry was looked for, except any that an order of spins or orbitals brings, so the crystal may be unstable against one.", "The hull is built from a list of measured and predicted phases of these elements, in the same method. Most of those were relaxed by a learned potential and then loosely by DFT, which in a few left the potential's cell as it was.", "In our tests the cohesive energies of 22 transition metals missed by 0.4 eV per atom on average, and a compound carries its elements' errors in proportion.", "A label such as Na1 counts that element's sites, in the structure's order.", "The formation energy is relative to bcc K, bcc Na, fcc Ag and black P (measured enthalpies usually start from red P or else from white P, which lies higher).", "Our list of phases has no other structure of this formula, so none was compared."], "structure": {"cell": {"a": 5.675, "b": 5.643, "c": 5.95, "beta": 101.72}, "sites": [["K", "1a", 0, 0, 0], ["Na", "1a", 0.3529, 0, 0.6557], ["Na", "1b", 0.08, 0.5, 0.3771], ["Na", "1b", 0.7189, 0.5, 0.707], ["Ag", "2c", 0.5408, 0.252, 0.1873], ["P", "1a", 0.7958, 0, 0.469], ["P", "1b", 0.2779, 0.5, 0.9051]], "relaxed_in": "r²SCAN", "before_relaxation": {"source": "a calculated one from the Open Quantum Materials Database", "space_group": "Pm", "cell": {"a": 5.727, "b": 5.734, "c": 5.919, "beta": 101.85}, "sites": [["K", "1a", 0, 0, 0], ["Na", "1a", 0.3548, 0, 0.6531], ["Na", "1b", 0.0707, 0.5, 0.3768], ["Na", "1b", 0.7121, 0.5, 0.7162], ["Ag", "2c", 0.5372, 0.2521, 0.1893], ["P", "1a", 0.7947, 0, 0.4684], ["P", "1b", 0.2694, 0.5, 0.9109]]}}, "values": {"formation_energy_eV_per_atom": -0.411, "energy_above_hull_meV_per_atom": 26, "cohesive_energy_eV_per_atom": 2.48, "band_gap_eV": 1.04, "gap_is_direct": false, "least_direct_gap_eV": 1.32, "density_g_per_cm3": 3.43, "volume_Å3_per_atom": 23.32, "magnetic_order": "none", "dimensions_of_bonding": 3, "is_polar": true, "nearest_neighbours_Å": {"Ag–P": 2.44, "Na–P": 2.95, "Na–Na": 3.11, "K–P": 3.14}, "neighbours": {"K": "4 P (1 at 3.14, 1 at 3.23 and 2 at 3.34 Å), 5 Na (1 at 3.14, 2 at 3.52 and 2 at 3.58 Å) and 4 Ag (2 at 3.35 and 2 at 3.36 Å)", "Na1": "4 P (1 at 2.95, 1 at 3.13 and 2 at 3.26 Å), 1 K at 3.14 Å, 4 Ag (2 at 3.43 and 2 at 3.48 Å) and 4 Na (2 at 3.47 and 2 at 3.48 Å)", "Na2": "4 Na (1 at 3.11, 2 at 3.47 and 1 at 3.76 Å), 4 P (1 at 3.11, 1 at 3.23 and 2 at 3.35 Å), 4 Ag (2 at 3.35 and 2 at 3.36 Å) and 2 K at 3.58 Å", "Na3": "4 P (1 at 2.97, 1 at 3.15 and 2 at 3.23 Å), 4 Na (1 at 3.11, 2 at 3.48 and 1 at 3.76 Å), 4 Ag (2 at 3.36 and 2 at 3.51 Å) and 2 K at 3.52 Å", "Ag": "2 P at 2.44 and 2.45 Å (179° apart), 2 Ag at 2.80 and 2.84 Å, 6 Na at 3.35 to 3.51 Å and 2 K at 3.35 and 3.36 Å", "P1 and P2": "2 Ag at 2.44 to 2.45 Å (70 to 71° apart), 6 Na at 2.95 to 3.35 Å and 2 K at 3.14 to 3.34 Å"}, "lowest_mixture_of_other_formulas": [{"formula": "Na2AgP", "space_group": "Cmcm", "share_of_atoms": 0.75, "formation_energy_eV_per_atom": -0.433, "structure_is_by_analogy": true}, {"formula": "K2AgP", "space_group": "Cmcm", "share_of_atoms": 0.25, "formation_energy_eV_per_atom": -0.45, "structure_is_from": "the Materials Project"}], "energy_above_that_mixture_meV_per_atom": 26}, "notes_on_the_results": {"notes": ["Through its 4 P, Na1 shares edges with 6 Na, and corners with 8 Na (Na–P–Na 120 to 138°). Through its 4 P, Na2 shares a face with 1 Na, edges with 2 Na, and corners with 13 Na (Na–P–Na 76 to 157°). Through its 4 P, Na3 shares a face with 1 Na, edges with 4 Na, and corners with 9 Na (Na–P–Na 76 to 157°). That count leaves out K and Ag.", "No moments survive from a start with parallel spins.", "The band gap is indirect, from the zone-boundary point k = (0.5, 0, −0.5) to Γ. The least direct gap lies at the zone-boundary point k = (0.5, 0, −0.5). Here k is in the reciprocal axes of the conventional cell.", "At its size, the gap in r²SCAN is typically 20 to 40% too narrow, by our tests, and can be under half the real one."]}, "run_times": {"relaxation_and_ground_state": ["The learned potential PET-MAD, first guess at the structure, which DFT may not use (8 atoms): 21 s on 4 vCPUs (AMD EPYC).", "r²SCAN single point, 2 runs (8 atoms): 23 s (200 k-points) and 28 s (48 k-points, spin-polarised) on 4 vCPUs (Intel Xeon).", "r²SCAN relaxation (8 atoms, 48 k-points, 5 steps): 16 s on 4 vCPUs (Intel Xeon).", "r²SCAN single point with band energies, 2 runs (8 atoms, 48 k-points): 16 s (bands at 36 k-points) and 20 s (bands at 123 k-points) on 4 vCPUs (Intel Xeon).", "Together these used 8.3 vCPU-minutes."]}}